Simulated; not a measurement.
{"formula": "Na2MgSnBr6", "space_group": "R3", "property": "effective masses", "method": {"name": "r²SCAN+rVV10 without spin–orbit coupling or phonons, as the bare bands' conductivity masses, averaged over each edge's carriers at 300 K", "program": "The DFT code and BoltzTraP2 26.3.1", "known_error": "We have no test on bands as narrow as its holes', whose masses depend strongly on the functional, and whose real carriers often hop as small polarons, while in our tests the electrons' masses of 12 semiconductors were 8% off HSE06's."}, "notes": ["A carrier's mass is the harmonic mean over directions.", "The distance to the next band is the least at one k-point, among the states within 0.1 eV of the edge.", "Spin–orbit coupling on its heavy atoms can change the masses markedly.", "Coordinates of k are in the reciprocal axes of the conventional cell.", "The remaining notes are on the crystal's structure and ground state.", "The gap of a halide in r²SCAN+rVV10 is typically 25 to 35% too narrow, by our tests."], "structure": {"cell": {"a": 7.197, "c": 19.461}, "sites": [["Na", "3a", 0, 0, 0], ["Na", "3a", 0, 0, 0.492], ["Mg", "3a", 0, 0, 0.6886], ["Sn", "3a", 0, 0, 0.1927], ["Br", "9b", 0.0092, 0.364, 0.4265], ["Br", "9b", 0.039, 0.6713, 0.2672]], "relaxed_in": "r²SCAN+rVV10", "starting_structure": "a calculated one from the Alexandria database"}, "values": {"electron_mass_mₑ": 0.97, "electron_masses_by_direction_mₑ": {"in the ab plane": 1.4, "along c": 0.61}, "electron_density_of_states_mass_mₑ": 2.2, "effective_density_of_conduction_states_at_300_K_per_cm3": 8.4e+19, "conduction_bottom_at": "zone-boundary point k = (0.5, 0, 0.5)", "distance_to_the_next_conduction_band_eV": 0.47, "hole_mass_mₑ": 5.4, "hole_masses_by_direction_mₑ": {"in the ab plane": 6.4, "along c": 4.0}, "hole_density_of_states_mass_mₑ": 11, "effective_density_of_valence_states_at_300_K_per_cm3": 9.3e+20, "valence_top_at": "near k = (0, 0.28, 1.28)", "distance_to_the_next_valence_band_eV": 0.92}, "ground_state": {"method": "r²SCAN+rVV10", "program": "dft", "energy_above_hull_meV_per_atom": 46, "magnetic_order": "none"}, "run_times": {"this_property": ["r²SCAN+rVV10 single point with band energies, 2 runs (10 atoms, 50 k-points): 13 s (bands at 1 k-point) and 23 s (bands at 40 k-points) on 4 vCPUs (Intel Xeon).", "r²SCAN+rVV10 single point with band energies, 4 runs (10 atoms, 50 k-points): from 23 s (bands at 291 k-points) to 27 s (bands at 262 k-points) on 16 vCPUs (Intel Xeon), summing to 98 s.", "BoltzTraP2, band interpolation and Boltzmann transport (10 atoms, 4 bands, 553 irreducible k-points): 5 s on 4 vCPUs (AMD EPYC).", "Together these used 29 vCPU-minutes."]}}